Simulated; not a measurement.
{"molecule": "Mo(CO)(N2)", "what": "How carbonyl(dinitrogen)molybdenum ionises, takes up an electron and breaks into ions, in the gas", "formula": "CMoN2O", "ligands": {"CO": "carbonyl", "N2": "dinitrogen"}, "about": "Each species is calculated as one molecule in vacuum, in its lowest form found. Molecules are chosen to fill series, and some have never been made.", "series": ["The ions of M(CO)(N2), in the gas", "The ions of Mo(CO)L (L neutral), in the gas", "The ions of Mo(CO)ₙ(N2), in the gas", "Ions by the loss of CO from M(CO)(N2), in the gas", "Ions by the loss of CO from Mo(CO)L (L neutral), in the gas", "Ions by the loss of CO from Mo(CO)ₙ(N2), in the gas", "Ions by the loss of N2 from M(CO)(N2), in the gas", "Ions by the loss of L from Mo(CO)L (L neutral), in the gas", "Ions by the loss of N2 from Mo(CO)ₙ(N2), in the gas"], "method": {"program": "PySCF 2.15.1, with density fitting. Our own code converges most of its orbitals, by direct minimisation, moves the atoms, and does some of its sums in a faster order.", "structures": "Relaxed in ωB97X-D3(BJ) and def2-TZVP (def2-SVP on C and H past 12 atoms), with core potentials beyond Kr, and with diffuse s and p functions for an anion. Differences of its forces gave the harmonic vibrations. Hirshfeld's charges and spins rest on spherical, spin-restricted Hartree–Fock atoms in their ground configurations, with fractional fillings.", "search": "A neutral's shapes, conformers and spins were searched with the learned potential OrbMol-v2, and then with DFT. Each ion was relaxed in its likely spins, first in def2-SVP, from the neutral's structure, from forms that the potential proposed and, with up to 8 atoms, from stretched and bent ones. It's the lowest form that any start reached, even if its bonds changed. Other isomers weren't searched for, and may lie lower.", "energies": "Differences of single points on those structures, with all electrons and scalar relativity (X2C), in x2c-TZVPPall with diffuse s, p and d functions (on H, x2c-TZVPall with a diffuse s). Each electronic state is the lowest found in ωB97X-D3(BJ), and the other methods start from it. Open shells are unrestricted, and so is a singlet where that was found to lower it. The main method is ωB97M-V, whose VV10 term is added after convergence, and B2GP-PLYP is a double hybrid. Each species has the spin that is lowest in ωB97M-V, unless all three other functionals put another lower. PBE0, and r²SCAN more so, tend to spread a hole or an extra electron too widely, which makes such ions too stable. An anion counts only if it holds its electron, in ωB97M-V and at its own structure, since the energy of one that doesn't depends on the basis.", "CCSD(T)": "On BHandHLYP's determinant of the same state, in x2c-QZVPPall with diffuse s to f functions (on H, x2c-TZVPPall with diffuse s and p). The empty orbitals are cut to the natural ones with fillings over about 10⁻⁴, and MP2 adds the rest. The valence is correlated, with the outer core of groups 1 to 12 and the filled d shell of groups 13 and 14. It isn't extrapolated to a complete basis.", "shared_terms": "Every method's value includes the same spin–orbit shift, from two-component X2C with Boettger's screening, in a split-valence basis, with 30% exact and 70% non-collinear Slater exchange, whose spin part is scaled where a transition metal's spin would otherwise change. In tests that scaling itself lowered a state by up to 0.14 eV (2% of an ionisation energy), and which states had it isn't recorded. The shift can also miss much of a degenerate level's lowering, which matters most in small radicals of heavy metals. Adiabatic values and thresholds are for 0 K, with the same unscaled zero-point energies. Vertical ones have none. An affinity is positive where the anion lies below the neutral.", "neutrals_whose_search_was_refined_in_PBE0-D3(BJ)_in_dft": ["CO", "N2"]}, "checks_against_measurements": ["On 24 measured vertical ionisation energies of transition metals' compounds (d⁰ and d¹⁰ halides and oxides, metallocenes and two carbonyls), ωB97M-V is off by a mean of 0.22 eV (2.3%), which passes the limit of 5% that was set beforehand, as do its trends. Its mean signed error is -0.7%, and its largest is 0.64 eV. Its differences between related molecules are 32% off, and 27 of the 30 that are clearly not zero have the right sign. The other methods' mean errors are PBE0-D3(BJ) 3.5% on 24, r²SCAN-D4 4.2% on 24, B2GP-PLYP-D3(BJ) 4.2% on 24, CCSD(T) 1.6% on 16.", "On 23 measured adiabatic ionisation energies of transition metals' compounds (small oxides, carbonyls, Cp compounds and three monofluorides), ωB97M-V is off by a mean of 0.22 eV (2.9%), which passes the limit of 5% that was set beforehand, as do its trends. It had no case like this one, so this counts as unchecked.", "On 36 measured adiabatic electron affinities of transition metals' compounds (mostly oxides and carbonyls, with only two halides), ωB97M-V is off by a mean of 0.20 eV (9.8%), which passes the limit of 12% that was set beforehand, as do its trends. It had no case like this one, so this counts as unchecked.", "On 14 measured vertical detachment energies (two thirds of them of metal halides' closed-shell anions), ωB97M-V is off by a mean of 0.13 eV (2.7%), but that is too few to judge. It gave no value for 1 more. Its mean signed error is -2.0%, and its largest is 0.22 eV. Its differences between related molecules are 17% off, and 5 of the 5 that are clearly not zero have the right sign. The other methods' mean errors are PBE0-D3(BJ) 11.1% on 14, r²SCAN-D4 15.0% on 14, B2GP-PLYP-D3(BJ) 5.4% on 14, CCSD(T) 1.2% on 14.", "On 16 measured thresholds of dissociative ionisation (of halomethanes, three hydrides and three carbonyls), ωB97M-V is off by a mean of 0.25 eV (2.1%), which passes the limit of 3% that was set beforehand, as do its trends. It had no case like this one, so this counts as unchecked.", "Vertical affinities and the other thresholds have no check of their own."], "check_of_the_search": "120 of these molecules, of up to 25 atoms, were drawn at random and calculated again from other starts, with twice the search. Of 63 main-group ones, 59 kept their ionisation energies and adiabatic affinity within 0.05 eV (about 0.5% of an ionisation energy), and in 1 a value changed by over 0.2 eV or only one search found the ion. Of 57 with a transition metal, 54 kept their ionisation energies and adiabatic affinity within 0.05 eV (about 0.5% of an ionisation energy), and in none a value changed by over 0.2 eV or only one search found the ion.", "check_in_a_second_code": "Psi4 1.11 repeated ωB97M-V's single points for 56 small molecules drawn at random, from its own first guess and with no search for the electronic state. Of 99 adiabatic ionisation energies and affinities, 88 agree within 0.02 eV (about 0.2% of an ionisation energy, or 1% of an affinity), and 9 differ by over 0.1 eV. In 8 of those Psi4's total energies are the higher, as they would be if it stopped in a higher state. The median difference is 0.3 meV. ", "doubts": ["Some of these results are doubtful; see the notes after them."], "ionisation": {"vertical_ionisation_energy": {"eV": {"ωB97M-V": 6.41, "PBE0-D3(BJ)": 6.76, "r²SCAN-D4": 6.94, "B2GP-PLYP-D3(BJ)": 6.48, "CCSD(T)": 6.44}, "agreement": "They agree on its sign, and span 0.53 eV (8% of ωB97M-V's).", "of_which_eV": {"spin–orbit": 0.0}}, "adiabatic_ionisation_energy": {"eV": {"ωB97M-V": 6.04, "PBE0-D3(BJ)": 6.5, "r²SCAN-D4": 6.74, "B2GP-PLYP-D3(BJ)": 6.19, "CCSD(T)": 6.14}, "agreement": "They agree on its sign, and span 0.70 eV (12% of ωB97M-V's).", "of_which_eV": {"zero-point": -0.01, "spin–orbit": 0.0}}, "the_ion's_relaxation_from_the_neutral's_structure_in_ωB97M-V_eV": -0.36, "the_orbital_that_is_emptied_in_ωB97M-V": {"percent_on": {"Mo 4d": 66, "C 2p": 13, "O 2p": 11, "N 2p": 8}, "rms_radius_Å": 1.9, "without_that_electron_it_is_a": "sextet"}}, "attachment": {"vertical_electron_affinity": {"eV": {"ωB97M-V": 0.62, "PBE0-D3(BJ)": 0.99, "r²SCAN-D4": 1.19, "B2GP-PLYP-D3(BJ)": 0.38, "CCSD(T)": 0.81}, "agreement": "They agree on its sign, and span 0.81 eV (131% of ωB97M-V's).", "of_which_eV": {"spin–orbit": 0.0}}, "adiabatic_electron_affinity": {"eV": {"ωB97M-V": 0.78, "PBE0-D3(BJ)": 1.24, "r²SCAN-D4": 1.51, "B2GP-PLYP-D3(BJ)": 0.66, "CCSD(T)": 1.08}, "agreement": "They agree on its sign, and span 0.85 eV (109% of ωB97M-V's).", "of_which_eV": {"zero-point": 0.02, "spin–orbit": 0.0}}, "anion's_vertical_detachment_energy": {"eV": {"ωB97M-V": 1.05, "PBE0-D3(BJ)": 1.39, "r²SCAN-D4": 1.58, "B2GP-PLYP-D3(BJ)": 0.85, "CCSD(T)": 1.2}, "agreement": "They agree on its sign, and span 0.73 eV (70% of ωB97M-V's).", "of_which_eV": {"spin–orbit": 0.0}}, "the_ion's_relaxation_from_the_neutral's_structure_in_ωB97M-V_eV": -0.15, "the_extra_electron's_orbital_in_the_relaxed_anion_in_ωB97M-V": {"percent_on": {"N 2p": 53, "Mo 4d": 41}, "rms_radius_Å": 1.9, "without_that_electron_it_is_a": "quintet"}}, "breaking": {"a_threshold_is": "The least energy that an electron has to bring, for two parts at rest in their lowest forms. An ion can appear later than that, since no barrier or rate of breaking is calculated, and attachment happens only at the molecule's resonances, which aren't calculated either. A negative threshold means that the step gives out energy. To break a bond into neutrals or an ion pair, an electron usually has to excite the molecule first, which can take several eV more than the energy given. Only the breaks that are listed were calculated, and another, such as one within a ligand or the loss of H2 or HX, may need less.", "breaks": [{"parts": [{"species": "Mo(N2)", "name": "(dinitrogen)molybdenum", "spins": {"Mo(N2)": "septet", "Mo(N2)⁺": "sextet", "Mo(N2)⁻": "sextet"}, "in_ωB97M-V_eV": {"adiabatic ionisation energy, to Mo(N2)⁺ (rearranged)": 6.28, "adiabatic electron affinity": 0.66}, "notes": ["Mo(N2) has its N2 only loosely held, 4.0 Å from Mo at the nearest, with no true bond.", "Mo(N2)⁺ has 1 new Mo–N contact at a bonding distance (2.25 Å)."]}, {"species": "CO", "name": "carbon monoxide", "spins": {"CO": "singlet", "CO⁺": "doublet"}, "in_ωB97M-V_eV": {"adiabatic ionisation energy": 14.21}, "notes": ["No form of CO⁻ was found that holds its electron and lies less than 1 eV above CO, in ωB97X-D3(BJ) and without zero-point energy."]}], "thresholds": [{"bond dissociation energy at 0 K": "Mo(CO)(N2) → Mo(N2) + CO", "eV": {"ωB97M-V": 0.96, "PBE0-D3(BJ)": 1.45, "r²SCAN-D4": 1.65, "B2GP-PLYP-D3(BJ)": 1.26, "CCSD(T)": 1.01}, "agreement": "They agree on its sign, and span 0.69 eV (72% of ωB97M-V's).", "of_which_eV": {"zero-point": -0.11, "spin–orbit": 0.01}}, {"dissociative ionisation": "e⁻ + Mo(CO)(N2) → Mo(N2)⁺ (rearranged) + CO + 2 e⁻", "eV": {"ωB97M-V": 7.24, "PBE0-D3(BJ)": 7.91, "r²SCAN-D4": 8.25, "B2GP-PLYP-D3(BJ)": 7.54, "CCSD(T)": 7.45}, "agreement": "They agree on its sign, and span 1.01 eV (14% of ωB97M-V's).", "of_which_eV": {"zero-point": -0.08, "spin–orbit": 0.01}, "dissociation_energy_of_Mo(CO)(N2)⁺_into_these_in_ωB97M-V_eV": 1.2}, {"dissociative ionisation": "e⁻ + Mo(CO)(N2) → Mo(N2) + CO⁺ + 2 e⁻", "eV": {"ωB97M-V": 15.18, "PBE0-D3(BJ)": 15.42, "r²SCAN-D4": 15.48, "B2GP-PLYP-D3(BJ)": 15.28, "CCSD(T)": 15.01}, "agreement": "They agree on its sign, and span 0.47 eV (3% of ωB97M-V's).", "of_which_eV": {"zero-point": -0.1, "spin–orbit": 0.01}, "dissociation_energy_of_Mo(CO)(N2)⁺_into_these_in_ωB97M-V_eV": 9.13}, {"dissociative attachment": "e⁻ + Mo(CO)(N2) → Mo(N2)⁻ + CO", "eV": {"ωB97M-V": 0.3, "PBE0-D3(BJ)": 1.1, "r²SCAN-D4": 1.33, "B2GP-PLYP-D3(BJ)": 0.69, "CCSD(T)": 0.3}, "agreement": "They agree on its sign, and span 1.03 eV (343% of ωB97M-V's).", "of_which_eV": {"zero-point": -0.11, "spin–orbit": 0.01}, "dissociation_energy_of_Mo(CO)(N2)⁻_into_these_in_ωB97M-V_eV": 1.08}, {"ion pair": "e⁻ + Mo(CO)(N2) → Mo(N2)⁻ + CO⁺ + e⁻", "eV": {"ωB97M-V": 14.52, "PBE0-D3(BJ)": 15.07, "r²SCAN-D4": 15.16, "B2GP-PLYP-D3(BJ)": 14.72, "CCSD(T)": 14.29}, "agreement": "They agree on its sign, and span 0.87 eV (6% of ωB97M-V's).", "of_which_eV": {"zero-point": -0.1, "spin–orbit": 0.01}}]}, {"parts": [{"species": "Mo(CO)", "name": "carbonylmolybdenum", "spins": {"Mo(CO)": "quintet", "Mo(CO)⁺": "sextet", "Mo(CO)⁻": "quartet"}, "in_ωB97M-V_eV": {"adiabatic ionisation energy": 6.13, "adiabatic electron affinity": 0.87}}, {"species": "N2", "name": "nitrogen", "spins": {"N2": "singlet", "N2⁺": "doublet"}, "in_ωB97M-V_eV": {"adiabatic ionisation energy": 15.95}, "notes": ["No form of N2⁻ was found that holds its electron and lies less than 1 eV above N2, in ωB97X-D3(BJ) and without zero-point energy."]}], "thresholds": [{"bond dissociation energy at 0 K": "Mo(CO)(N2) → Mo(CO) + N2", "eV": {"ωB97M-V": 0.67, "PBE0-D3(BJ)": 0.9, "r²SCAN-D4": 1.02, "B2GP-PLYP-D3(BJ)": 0.84, "CCSD(T)": 0.71}, "agreement": "They agree on its sign, and span 0.35 eV (52% of ωB97M-V's).", "of_which_eV": {"zero-point": -0.06, "spin–orbit": 0.0}}, {"dissociative ionisation": "e⁻ + Mo(CO)(N2) → Mo(CO)⁺ + N2 + 2 e⁻", "eV": {"ωB97M-V": 6.8, "PBE0-D3(BJ)": 7.36, "r²SCAN-D4": 7.66, "B2GP-PLYP-D3(BJ)": 7.05, "CCSD(T)": 6.99}, "agreement": "They agree on its sign, and span 0.86 eV (13% of ωB97M-V's).", "of_which_eV": {"zero-point": -0.06, "spin–orbit": 0.0}, "dissociation_energy_of_Mo(CO)(N2)⁺_into_these_in_ωB97M-V_eV": 0.75}, {"dissociative ionisation": "e⁻ + Mo(CO)(N2) → Mo(CO) + N2⁺ + 2 e⁻", "eV": {"ωB97M-V": 16.62, "PBE0-D3(BJ)": 16.63, "r²SCAN-D4": 16.58, "B2GP-PLYP-D3(BJ)": 16.4, "CCSD(T)": 16.25}, "agreement": "They agree on its sign, and span 0.38 eV (2% of ωB97M-V's).", "of_which_eV": {"zero-point": -0.06, "spin–orbit": 0.0}, "dissociation_energy_of_Mo(CO)(N2)⁺_into_these_in_ωB97M-V_eV": 10.58}, {"dissociative attachment": "e⁻ + Mo(CO)(N2) → Mo(CO)⁻ + N2", "eV": {"ωB97M-V": -0.2, "PBE0-D3(BJ)": 0.15, "r²SCAN-D4": 0.26, "B2GP-PLYP-D3(BJ)": 0.06, "CCSD(T)": -0.32}, "agreement": "They disagree on its sign, and span 0.58 eV (290% of ωB97M-V's).", "of_which_eV": {"zero-point": -0.07, "spin–orbit": 0.0}, "dissociation_energy_of_Mo(CO)(N2)⁻_into_these_in_ωB97M-V_eV": 0.57}, {"ion pair": "e⁻ + Mo(CO)(N2) → Mo(CO)⁻ + N2⁺ + e⁻", "eV": {"ωB97M-V": 15.75, "PBE0-D3(BJ)": 15.89, "r²SCAN-D4": 15.82, "B2GP-PLYP-D3(BJ)": 15.63, "CCSD(T)": 15.22}, "agreement": "They agree on its sign, and span 0.67 eV (4% of ωB97M-V's).", "of_which_eV": {"zero-point": -0.07, "spin–orbit": 0.0}}]}], "notes": ["In ωB97M-V the lowest dissociative ionisation here is e⁻ + Mo(CO)(N2) → Mo(CO)⁺ + N2 + 2 e⁻, at 6.80 eV. It's the lowest in the other methods too.", "In ωB97M-V the lowest dissociative attachment here is e⁻ + Mo(CO)(N2) → Mo(CO)⁻ + N2, at -0.20 eV. It's the lowest in the other methods too."]}, "structures": [{"species": "Mo(CO)(N2)", "spin": "quintet", "⟨S²⟩_in_ωB97M-V": 6.04, "spins_relaxed": ["singlet", "triplet", "quintet"], "electronic_energies_of_other_low_spins_over_this_one_eV": {"triplet": {"ωB97M-V": 0.19, "PBE0-D3(BJ)": 0.21, "r²SCAN-D4": 0.19, "B2GP-PLYP-D3(BJ)": -0.09}, "singlet": {"ωB97M-V": 0.42, "PBE0-D3(BJ)": 0.44, "r²SCAN-D4": 0.37, "B2GP-PLYP-D3(BJ)": 0.04, "note": "This is a mixture of spins (⟨S²⟩ is 0.79 in ωB97M-V), so the pure singlet's gap may differ much."}}, "starts_relaxed": {"by the learned potential": 54, "by DFT": 16}, "in_ωB97X-D3(BJ)": {"parts": [{"part": "Mo", "count": 1, "Hirshfeld_charge_e": 0.17, "Hirshfeld_spin": 3.77}, {"part": "CO", "count": 1, "distances_Å": {"Mo–C": 2.016}, "Hirshfeld_charge_e": -0.18, "Hirshfeld_spin": 0.08}, {"part": "N2", "count": 1, "distances_Å": {"Mo–N": 2.142}, "Hirshfeld_charge_e": 0.01, "Hirshfeld_spin": 0.15}], "angles_degrees": {"C–Mo–N": [180]}, "zero_point_energy_eV": 0.408, "harmonic_wavenumbers_cm⁻¹": "50 57 252 274 288 372 424 486 2025 2357", "atoms_Å": "Mo 0.000 0.000 0.000; C 1.888 -0.160 0.687; O 2.965 -0.252 1.079; N -2.008 0.171 -0.729; N -3.038 0.258 -1.103"}}, {"species": "Mo(CO)(N2)⁺", "spin": "sextet", "⟨S²⟩_in_ωB97M-V": 8.76, "spins_relaxed": ["doublet", "quartet", "sextet"], "electronic_energies_of_other_low_spins_over_this_one_eV": {"quartet": {"ωB97M-V": 0.56, "PBE0-D3(BJ)": 0.53, "r²SCAN-D4": 0.52, "B2GP-PLYP-D3(BJ)": 0.59}}, "starts_relaxed": {"by the learned potential": 32, "by DFT": 12}, "in_ωB97X-D3(BJ)": {"parts": [{"part": "Mo", "count": 1, "Hirshfeld_charge_e": 0.61, "Hirshfeld_spin": 4.64}, {"part": "CO", "count": 1, "distances_Å": {"Mo–C": 2.205}, "Hirshfeld_charge_e": 0.19, "Hirshfeld_spin": 0.24}, {"part": "N2", "count": 1, "distances_Å": {"Mo–N": 2.27}, "Hirshfeld_charge_e": 0.2, "Hirshfeld_spin": 0.12}], "angles_degrees": {"C–Mo–N": [180]}, "zero_point_energy_eV": 0.4, "harmonic_wavenumbers_cm⁻¹": "44 48 214 217 241 294 300 303 2294 2489", "atoms_Å": "Mo 0.000 0.000 0.000; C 2.064 -0.136 0.765; O 3.110 -0.205 1.154; N -2.125 0.139 -0.787; N -3.145 0.205 -1.165"}}, {"species": "Mo(CO)(N2)⁻", "spin": "quartet", "⟨S²⟩_in_ωB97M-V": 4.25, "spins_relaxed": ["doublet", "quartet", "sextet"], "electronic_energies_of_other_low_spins_over_this_one_eV": {"doublet": {"ωB97M-V": 0.07, "PBE0-D3(BJ)": 0.43, "r²SCAN-D4": 0.58, "B2GP-PLYP-D3(BJ)": -0.51, "note": "This is a mixture of spins (⟨S²⟩ is 1.47 in ωB97M-V), so the pure doublet's gap may differ much."}, "sextet": {"ωB97M-V": 0.23, "PBE0-D3(BJ)": 0.5, "r²SCAN-D4": 0.63, "B2GP-PLYP-D3(BJ)": 0.17}}, "starts_relaxed": {"by the learned potential": 42, "by DFT": 16}, "in_ωB97X-D3(BJ)": {"parts": [{"part": "Mo", "count": 1, "Hirshfeld_charge_e": -0.06, "Hirshfeld_spin": 3.31}, {"part": "CO", "count": 1, "distances_Å": {"Mo–C": 1.963}, "Hirshfeld_charge_e": -0.5, "Hirshfeld_spin": 0.13}, {"part": "N2", "count": 1, "distances_Å": {"Mo–N": 2.042}, "Hirshfeld_charge_e": -0.44, "Hirshfeld_spin": -0.44}], "angles_degrees": {"C–Mo–N": [180]}, "zero_point_energy_eV": 0.392, "harmonic_wavenumbers_cm⁻¹": "50 57 272 294 373 457 498 528 1828 1968", "atoms_Å": "Mo 0.000 0.000 0.000; C 1.843 -0.145 0.662; O 2.951 -0.231 1.061; N -1.917 0.150 -0.690; N -2.990 0.233 -1.075"}}], "notes_on_the_results": {"doubts": ["ωB97M-V is 0.52 eV from CCSD(T) for e⁻ + Mo(CO)(N2) → Mo(CO)⁻ + N2⁺ + e⁻ (and over 0.35 eV for 1 more threshold), so the main value is unsure.", "The methods disagree on the spin of Mo(CO)(N2): the triplet is lower in B2GP-PLYP-D3(BJ), by up to 0.09 eV. The relaxed Mo(CO)(N2) is taken as the quintet in every method.", "The methods disagree on the spin of Mo(CO)(N2)⁻: the doublet is lower in B2GP-PLYP-D3(BJ), by up to 0.51 eV. The relaxed Mo(CO)(N2)⁻ is taken as the quartet in every method.", "In ωB97M-V, Mo(CO)(N2)⁻ is a mixture of spins (⟨S²⟩ is 4.25, against 3.75 for a pure quartet), and no energy is corrected for that.", "The methods disagree on the spin of Mo(CO)⁻: the doublet is lower in B2GP-PLYP-D3(BJ), by up to 0.11 eV. The relaxed Mo(CO)⁻ is taken as the quartet in every method.", "In ωB97M-V, Mo(CO)⁻ is a mixture of spins (⟨S²⟩ is 4.20, against 3.75 for a pure quartet), and no energy is corrected for that.", "In the reference determinant of CCSD(T), Mo(CO)(N2)⁻ at the neutral's structure is a mixture of spins (⟨S²⟩ is 4.41, against 3.75 for a pure quartet), which makes CCSD(T) and B2GP-PLYP-D3(BJ) less sure.", "In B2GP-PLYP-D3(BJ), Mo(CO)(N2)⁻ at the neutral's structure slid away from the electronic state that it started in."]}, "run_times": ["search over shapes, conformers and spins, with the learned potential OrbMol-v2, 3 runs (3 to 5 atoms): 14 to 22 s each on 4 vCPUs (AMD EPYC, Intel Xeon).", "ωB97X-D3(BJ) relaxations of a neutral species, with its vibrations, and its single points in four functionals and with spin–orbit coupling, and its ions at that structure, its Hartree–Fock orbitals and its dipole in small fields, in PySCF, 5 runs (2 to 5 atoms): 21 to 1,687 s each on 4 vCPUs (AMD EPYC, Intel Xeon).", "CCSD(T) in a quadruple-zeta basis, in PySCF, 6 runs (5 atoms): 368 to 1,555 s each on 16 vCPUs (AMD EPYC, Intel Xeon).", "search over the ions' shapes, conformers and spins, with the learned potential OrbMol-v2, 3 runs (3 to 5 atoms): 23 to 35 s each on 4 vCPUs (AMD EPYC).", "ωB97X-D3(BJ) relaxations of a cation, with its vibrations, and its single points in four functionals and with spin–orbit coupling, in PySCF, 5 runs (2 to 5 atoms): 26 to 668 s each on 4 vCPUs (AMD EPYC).", "ωB97X-D3(BJ) relaxations of an anion, with its vibrations, and its single points in four functionals and with spin–orbit coupling, in PySCF, 3 runs (3 to 5 atoms): 286 to 1,518 s each on 4 vCPUs (AMD EPYC, Intel Xeon).", "CCSD(T) in a quadruple-zeta basis, in PySCF, 6 runs (3 atoms): 91 to 327 s each on 8 vCPUs (AMD EPYC, Intel Xeon).", "CCSD(T) in a quadruple-zeta basis, in PySCF, 4 runs (2 atoms): 7 to 13 s each on 4 vCPUs (AMD EPYC).", "ωB97X-D3(BJ) relaxations of an anion, in PySCF, 2 runs (2 atoms): 14 s each on 4 vCPUs (AMD EPYC)."]}